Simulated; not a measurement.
{"formula": "NbCo2", "space_group": "Fd-3m", "property": "relaxed structure and ground state", "method": {"name": "optB86b-vdW", "program": "VASP 6.6.1", "in_general": "The crystal is relaxed with density functional theory in VASP, a plane-wave PAW code, using optB86b-vdW, a nonlocal van der Waals functional, with spin. DFT starts from a learned potential's guess (PET-MAD or PET-OMat) where that lies near the starting structure, and from the starting structure too where the guess goes far. A few collinear magnetic orders are tried wherever a moment survives, and the relaxation keeps the starting symmetry unless such an order lowers it. All this is at 0 K, for perfectly ordered crystals, without zero-point energy, spin–orbit coupling or a Hubbard U. VASP gives the energies, forces and stresses, and our own optimiser moves the atoms and the cell, with the stress corrected for the finite cutoff."}, "values": {"volume_Å3_per_atom": 12.43, "density_g_per_cm3": 9.38, "formation_energy_eV_per_atom": -0.175, "band_gap_eV": 0.0, "magnetic_order": "none"}, "structure": {"origin_choice": 2, "cell": {"a": 6.683}, "sites": [["Nb", "8a", 0.125, 0.125, 0.125], ["Co", "16d", 0.5, 0.5, 0.5]], "relaxed_in": "optB86b-vdW", "starting_structure": "a measured one from the Crystallography Open Database", "before_relaxation": {"space_group": "Fd-3m", "origin_choice": 2, "cell": {"a": 6.774}, "sites": [["Nb", "8a", 0.125, 0.125, 0.125], ["Co", "16d", 0.5, 0.5, 0.5]]}}, "measured": ["Measured at an unlisted temperature: a = 6.774 Å (Pargeter and Hume-Rothery, Journal of the Less-Common Metals 12, 366, 1967; COD 1525052). The relaxed volume is 4.0% smaller."], "notes_on_the_results": {"notes": ["Relaxed NbCo₂: space group Fd-3m, 6 atoms in the primitive cell, 12.43 Å³ per atom, 9.38 g/cm³", "Neighbours: Nb has 12 Co at 2.77 Å and 4 Nb at 2.89 Å. Co has 6 Co at 2.36 Å and 6 Nb at 2.77 Å [icosahedron].", "Formation energy: −0.175 eV per atom, from bcc Nb (space group Im-3m) and ferromagnetic hcp Co (space group P6_3/mmc).", "Magnetism: no moments. No lower state came from starting with parallel or opposed spins. The first, coarse run had moments, which died in the relaxation.", "Band gap (optB86b-vdW): none, so it is a metal. The density of states at the Fermi level, averaged over about 0.1 eV, is 1.54 per eV per atom."]}, "run_times": {"this_calculation": ["VASP, optB86b-vdW single point, 12 runs: from 40 s (6 atoms, 432 k-points, light settings) to 7.4 min (12 atoms, 256 k-points, spin-polarised, light settings) on 16 vCPUs, summing to 27 min.", "The learned potential PET-OMat, finite-difference Hessian to precondition DFT's relaxation, 2 runs (6 atoms): 7 s each on 4 vCPUs (AMD EPYC).", "VASP, optB86b-vdW relaxation, 2 runs (6 atoms, 7×7×7 k-mesh, spin-polarised, 3 steps): 5.7 to 5.8 min each on 16 vCPUs (AMD EPYC).", "VASP, optB86b-vdW single point with band energies (6 atoms, 9×9×9 k-mesh, bands at 68 k-points): 83 s on 16 vCPUs (AMD EPYC).", "Together these used 11 vCPU-hours."]}}